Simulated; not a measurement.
{"formula": "Cr2TiSe4", "space_group": "C2/m", "property": "orbital make-up of the electronic states", "method": {"name": "r²SCAN, with Löwdin's projections of the states", "program": "our DFT code", "known_error": "In our tests on 61 crystals, our DFT code and VASP agreed within 0.05 eV on a centre and 1 point on a share nine times in ten, but another choice of orbitals often changes a share by 10 to 60% of itself, and typically moves a centre by 0.1 eV, or by 0.3 for an early metal's d and 0.7 for a metal's p."}, "notes": ["Our DFT code projects the states on free atoms' orbitals, made orthogonal by Löwdin's method, and our own script averages over energy, so counts and shares are approximate.", "A shell's centre is the mean energy of the middle 80% of its filled states, over all its element's atoms, and its marks are the means around their 10% and 90% points. Its count includes its share of the bonds, so a formally empty shell has one too.", "Energies are from the Fermi level, and states are counted down to −17 eV. A shell may have gaps between its marks, so its centre is a mean and needn't be a level. Weight in a distant band can pull a mark far out, and the centre too.", "Densities of states are of both spins, and are converged to about 5%, except beside narrow peaks and in dips. Those at the Fermi level are averaged over about 0.1 eV, so beside a steep edge they take in its tail.", "The rest of the states lies in shells that aren't named, such as most elements' outer s, or in no orbital, as between the atoms. Most metals' empty p shells aren't projected on, so their neighbours' counts and shares take in part of that weight.", "These states are calculated without spin–orbit coupling, which would split Se 4p.", "The remaining notes are on the crystal's structure and ground state.", "r²SCAN can give a metal moments that are too large, or that the real one lacks, and can choose the wrong order."], "caution": "The crystal's structure or ground state is in some doubt; see the notes after the results.", "values": {"filled_shells": {"Cr 3d": {"electrons_per_atom": 4.8, "centre_eV": -2.75, "lower_mark_eV": -5.2, "upper_mark_eV": -1.3}, "Ti 3d": {"electrons_per_atom": 2.8, "centre_eV": -2.17, "lower_mark_eV": -6.3, "upper_mark_eV": -0.2}, "Se 4p": {"electrons_per_atom": 4.7, "centre_eV": -3.86, "lower_mark_eV": -5.7, "upper_mark_eV": -2.0}}, "states_at_the_fermi_level_per_eV_per_atom": 0.11, "mean_states_per_eV_per_atom_in_ranges_from_the_fermi_level": {"−1.5 to 0 eV": 0.32, "−0.3 to 0 eV": 0.33, "0 to 0.3 eV": 0.14, "0 to 1.5 eV": 0.63}, "shares_at_the_fermi_level_percent": {"Ti 3d": 51, "Cr 3d": 24, "Se 4p": 19, "the rest": 6}, "states_at_the_fermi_level_per_eV_per_atom_of_its_element": {"Cr 3d": 0.094, "Ti 3d": 0.4, "Se 4p": 0.036}}, "structure": {"cell": {"a": 13.605, "b": 3.649, "c": 6.488, "beta": 117.96}, "sites": [["Cr", "4i", 0.2619, 0, 0.2783], ["Ti", "2a", 0, 0, 0], ["Se", "4i", 0.1266, 0, 0.4485], ["Se", "4i", 0.3658, 0, 0.0276]], "relaxed_in": "r²SCAN", "starting_structure": "a calculated one from the Materials Project"}, "ground_state": {"method": "r²SCAN", "program": "our DFT code", "energy_above_hull_meV_per_atom": 0, "magnetic_order": "ferromagnetic"}, "notes_on_the_results": {"notes": ["Within 1.5 eV of the Fermi level the density of states, per eV and atom and averaged over about 0.1 eV, is highest (1.15) at +1.45 eV. Within 1.5 eV of the Fermi level it is lowest (0.087) at −0.90 eV.", "The remaining notes are on the crystal's structure and ground state.", "The ground state's bands, in r²SCAN, touch or overlap only slightly, and that functional can close a real gap."]}, "run_times": {"this_property": ["Our DFT code, r²SCAN single point with density of states (7 atoms, 600 k-points, 4,332-point k-mesh for the density of states, spin-polarised): 93 s on 16 vCPUs (AMD EPYC)."]}}